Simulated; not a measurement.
{"title": "Diffusion of Ru through NiAl, by Al vacancies", "series": ["Guests in NiAl, on the Al site", "Ru in intermetallic compounds, on a host atom's site"], "method": "Plane-wave PAW DFT in our DFT code, in a neutral periodic cell of the ideal crystal, of fixed size, at 0 K, with no zero-point energy or spin–orbit coupling. The learned potential PET-OMat-S 1.0 proposed starting structures, and gives none of the values. r²SCAN relaxed them with quicker settings: a 2×2×2 k-mesh, a smearing of 0.2 eV, coarser grids, larger cores for a host's late metals, and plane waves that fade out around 390 eV. r²SCAN's energies are single points at those structures, on a 6×6×6 mesh (interpolated from a coarser one) with that cutoff at 510 eV and a search for lower electronic and magnetic states, and are extrapolated from a smearing of 0.1 eV to none. PBEsol, RPBE and optB86b-vdW gave single points on the coarse mesh, with spin only where r²SCAN has moments and with those structures stretched to each one's own lattice, and take r²SCAN's correction for the mesh.", "search": "The potential found 18 forms and tried 74 paths between them. r²SCAN then made 21 relaxations, screened the saddles that could matter by single points, and made 7 climbing-image elastic bands, from bent starts. No saddle's vibrations were calculated. The search allows one vacancy, within 5.2 Å of the guest, and at most one host atom on a wrong site, so it leaves out clusters of vacancies. This is diffusion through the perfect lattice, while in a real film grain boundaries are often much faster.", "definitions": "The migration barrier is the highest saddle of the lowest path found on which the guest can travel without end, over the defect's lowest form. The pair has to travel as a whole, so the vacancy must also get round the guest, or leave it and come back. A binding energy is positive where the two attract. The activation energies are the highest saddle over the lone guest on its site, with and without the cost of making the vacancy, and hold at low temperature while few guests are paired. But where a vacancy costs less than the binding energy, most guests on these sites are paired in equilibrium, so the one with equilibrium vacancies counts from the pair, and equals the migration barrier. Clusters aren't allowed for. A guest that prefers another sort of site has to pay that difference too. A removed host atom goes to a reservoir at either of two limits. Each is where the host meets that pure element (face-centred cubic Ni; face-centred cubic Al) or, if that comes first, where the other element's vacancies cost nothing. Each method has its own limits, which are named as in r²SCAN. These are outer bounds, which ignore antisites, the host's other compounds and any that the guest would form. A relaxation volume is by how much the defect would swell a free crystal, and directions are on the conventional cell's three axes.", "known_errors": "Against measurements, the main method's activation energies with equilibrium vacancies, taken at a pure element's chemical potential or midway between the two and not at these records' narrower limits, were 51% off on average (2.25 eV, and at worst 101% too high, for Mo in MoSi₂) for 10 cases in TiC, ZrC, NbC, NiAl, MoSi₂, TiSi₂, CoSi₂ and TiN, and 9 were too high. That misses our mark for the values. The other functionals erred alike. The cell's size and the search's limits explain a part. The rest, which wasn't tested, is probably that real samples are off stoichiometry, and diffuse by clusters of defects or along boundaries. So diffusion in a real film may be many decades faster. The barrier wasn't checked apart from the other terms. In tests, a final mesh 1.6 times as dense moved 9 barriers by 0.01 eV on average (0.4% of their size, and 0.03 eV at most), and 21 vacancies' formation energies by 0.03 eV on average (1.4% of their size, and 0.13 eV at most). Cells of twice the size moved 14 barriers by 0.09 eV on average (3.0% of their size, and 0.39 eV at most), and 12 vacancies' formation energies by 0.07 eV on average (2.3% of their size, and 0.29 eV at most). VASP in our DFT code's place moved 7 barriers by 0.01 eV on average (0.3% of their size, and 0.02 eV at most), and 4 vacancies' formation energies by 0.01 eV on average (0.3% of their size, and 0.02 eV at most). The search can miss a lower path or form. Of 53 routes that a test searched again, twice as hard and with other potentials, 4 ended with a saddle or a resting form over 0.1 eV lower, and 2 with one that much higher, by up to 23% of the barrier. Binding energies are less sure in proportion. The denser mesh moved 7 of them by 0.03 eV on average (9% of their size, and 0.06 eV at most), and the larger cells moved 10 by 0.04 eV (10%, and 0.14 eV at most).", "doubts": ["Some of these results are doubtful; see the notes after them."], "host": {"name": "NiAl", "structure": "CsCl type", "space_group": "Pm-3m (221)", "r²SCAN lattice constants, Å": [2.864, 2.864, 2.864], "r²SCAN bulk modulus, GPa": 176, "supercell": "108 sites, at least 12.15 Å from their images", "formation energy, eV per atom": {"r²SCAN": -0.67, "PBEsol": -0.67, "RPBE": -0.64, "optB86b-vdW": -0.66}, "r²SCAN chemical potentials, in eV from the pure elements'": {"Ni-rich": {"Ni": 0.0, "Al": -1.34}, "Al-rich (where Ni vacancies cost nothing)": {"Ni": -1.06, "Al": -0.29}}}, "values": {"migration barrier, eV": {"r²SCAN": 2.44, "PBEsol": 2.12, "RPBE": 2.06, "optB86b-vdW": 2.04}, "vacancy's formation energy, eV": {"against pure Al": {"r²SCAN": 2.3, "PBEsol": 2.22, "RPBE": 2.08, "optB86b-vdW": 2.13}, "Ni-rich": {"r²SCAN": 0.96, "PBEsol": 0.88, "RPBE": 0.81, "optB86b-vdW": 0.82}, "Al-rich (where Ni vacancies cost nothing)": {"r²SCAN": 2.01, "PBEsol": 2.0, "RPBE": 1.86, "optB86b-vdW": 1.88}}, "activation energy with equilibrium vacancies, eV": {"Ni-rich": {"PBEsol": 2.74, "RPBE": 2.41, "optB86b-vdW": 2.5}, "Al-rich (where Ni vacancies cost nothing)": {"PBEsol": 3.86, "RPBE": 3.45, "optB86b-vdW": 3.57}}, "the lone vacancy": "It rebuilds itself, which gains 0.47 eV in r²SCAN with the quicker settings. Empty or shared site: Ni. An atom of Ni stands on a site of Al.", "the path's highest hop that moves the guest": {"in which": "the guest moves 2.3 Å", "its top over the lowest pair, eV": {"r²SCAN": 1.34, "PBEsol": 1.15, "RPBE": 1.14, "optB86b-vdW": 1.13}}, "directions": "That barrier is for travel in all three dimensions."}, "rates": {"about": "Each is log₁₀ of a rate in s⁻¹, as ν exp(−E/kT) with that functional's energy. ν is 5.9 THz, the frequency in a sine-shaped well of the limiting hop's r²SCAN height, length and mass. That leaves out the entropy and the number of equivalent hops, which can add two or more decades, and an error of 0.1 eV is 0.75 decades at 400 °C.", "one pair's passages over the highest saddle": {"100 °C": {"r²SCAN": -20.1, "PBEsol": -15.9, "RPBE": -15.0, "optB86b-vdW": -14.8}, "400 °C": {"r²SCAN": -5.5, "PBEsol": -3.1, "RPBE": -2.6, "optB86b-vdW": -2.5}, "800 °C": {"r²SCAN": 1.3, "PBEsol": 2.8, "RPBE": 3.1, "optB86b-vdW": 3.2}}}, "the lowest form, in r²SCAN": {"form": "The guest is on a site of Ni, 0.04 Å from its centre. Empty or shared site: Al (2.4 Å from the guest). An atom of Ni (2.5 Å from the guest) stands on a site of Al.", "guest's nearest atoms' distances, Å": {"Al": [2.47, 2.47, 2.48, 2.49, 2.51, 2.51], "Ni": [2.55, 2.82, 2.86, 2.86, 2.87, 2.88]}, "guest's Bader charge, e": -2.42, "guest's Bader volume, Å³": 23.6, "guest's moment, μB": 0.0, "relaxation volume, Å³": -5.3, "atoms around the guest (x y z from it, Å)": "Al 1.45 1.42 -1.41; Al -1.41 1.42 1.44; Al 1.44 -1.42 1.44; Al -1.43 -1.45 -1.43; Al 1.44 -1.47 -1.44; Al -1.44 -1.47 1.44; Ni 1.48 1.45 1.48; Ni -0.02 2.82 -0.01; Ni 0.00 -0.02 -2.86; Ni -2.86 -0.02 0.00; Ni -0.01 -0.03 2.87; Ni 2.88 -0.03 -0.01; Ni 0.01 -2.90 0.00"}, "the highest saddle, in r²SCAN": {"on a hop in which": "an atom of Al moves 2.82 Å", "that atom's nearest atoms' distances, Å": {"Ni": [2.26, 2.27, 2.31, 2.32]}, "guest's nearest atoms' distances, Å": {"Ni": [2.5, 2.5, 2.53, 2.54, 2.56, 2.56, 2.61, 2.62], "Al": [2.65, 2.81, 2.84, 2.87, 2.88, 3.01]}, "guest's Bader charge, e": -0.7, "guest's Bader volume, Å³": 17.0, "guest's moment, μB": 0.54, "relaxation volume, Å³": 0.9, "atoms around the guest (x y z from it, Å)": "Ni 1.46 -1.42 -1.45; Ni 1.46 1.42 -1.45; Ni 1.21 -1.76 1.36; Ni 1.24 1.75 1.36; Ni -1.50 1.54 1.40; Ni -1.50 -1.54 1.40; Ni -1.53 1.44 -1.56; Ni -1.53 -1.44 -1.56; Al 0.01 0.00 2.65; Al -2.81 0.00 -0.05; Al -0.01 0.00 -2.84; Al -0.10 2.87 -0.16; Al -0.10 -2.88 -0.16; Al 2.65 -0.02 1.43"}, "path": {"about": "Energies here are r²SCAN's with the quicker settings, over form A, which is the lowest with the final ones. These hops can be repeated without end, and each round advances the guest by 4.05 Å along [0 1 -1] on average.", "forms": {"A": {"energy, eV": 0.0, "form": "The guest is on a site of Ni, 0.04 Å from its centre. Empty or shared site: Al (2.4 Å from the guest). An atom of Ni (2.5 Å from the guest) stands on a site of Al."}, "B": {"energy, eV": 0.03, "form": "The guest is on a site of Ni, 0.04 Å from its centre. Empty or shared site: Al (2.4 Å from the guest). An atom of Ni (2.5 Å from the guest) stands on a site of Al."}, "C": {"energy, eV": 0.19, "form": "The guest is on a site of Al, 0.14 Å from its centre. Empty or shared site: Ni (2.3 Å from the guest). An atom of Ni (3.8 Å from the guest) stands on a site of Al."}, "D": {"energy, eV": 0.87, "form": "The guest is on a site of Al, 0.04 Å from its centre. Empty site: Al (4.0 Å from the guest)."}, "E": {"energy, eV": 1.06, "form": "The guest is on a site of Al, 0.04 Å from its centre. Empty site: Al (2.9 Å from the guest)."}}, "hops": [{"from": "A", "to": "B", "in which": "an atom of Al moves 2.84 Å", "top, eV": 1.71}, {"from": "B", "to": "A", "in which": "an atom of Al moves 2.84 Å", "top, eV": 1.71}, {"from": "A", "to": "C", "in which": "the guest moves 2.3 Å", "top, eV": 1.35}, {"from": "C", "to": "D", "in which": "an atom of Ni moves 2.27 Å", "top, eV": 1.1}, {"from": "D", "to": "E", "in which": "an atom of Al moves 2.82 Å", "top, eV": 2.43}, {"from": "E", "to": "D", "in which": "an atom of Al moves 2.82 Å", "top, eV": 2.43}, {"from": "D", "to": "C", "in which": "an atom of Ni moves 2.27 Å", "top, eV": 1.1}, {"from": "C", "to": "A", "in which": "the guest moves 2.3 Å", "top, eV": 1.35}]}, "notes_on_the_results": {"doubts": ["With the quicker settings r²SCAN also found a structure 0.40 eV under the lowest pair, in which two or more host atoms are on wrong sites. It isn't counted.", "A host atom's hop limits the path, and atoms can take wrong sites well under its top. Cycles with two host atoms on wrong sites weren't tried, so the barrier is an upper bound."]}, "run_times": ["r²SCAN relaxation of the perfect supercell, in our DFT code (108 atoms): 32 s on 16 vCPUs (AMD EPYC).", "r²SCAN single points at the full cutoff, on the fine mesh with a search for lower electronic states, and on the coarse mesh, in our DFT code, 6 runs (107 to 108 atoms): 1,017 to 3,279 s each on 16 vCPUs (AMD EPYC, Intel Xeon).", "single points in PBEsol, RPBE, optB86b-vdW, in our DFT code, 4 runs (107 to 108 atoms): 93 to 2,083 s each on 8 vCPUs (AMD EPYC).", "relaxations of a reference crystal or molecule in each functional, in our DFT code, 8 runs (1 to 4 atoms): 4 to 18 s each on 8 vCPUs (AMD EPYC).", "a search for forms and paths with the learned potential PET-OMat-S 1.0, which only proposes structures (107 atoms): 478 s on 8 vCPUs (Intel Xeon).", "a stretch of the search for the lowest path, which is many r²SCAN relaxations and elastic bands, in our DFT code (107 atoms): 1,186 s on 16 vCPUs (AMD EPYC).", "r²SCAN single points at the full cutoff, on the fine mesh with a search for lower electronic states, and on the coarse mesh, in our DFT code, 2 runs (107 atoms): 1,209 to 1,661 s each on 32 vCPUs (AMD EPYC).", "a search for single sites' forms with the learned potential PET-OMat-S 1.0, which only proposes structures, 2 runs (107 to 108 atoms): 42 to 195 s each on 4 vCPUs (AMD EPYC, Intel Xeon).", "r²SCAN relaxations of one site, in our DFT code, 2 runs (107 to 108 atoms): 54 to 81 s each on 8 vCPUs (AMD EPYC)."]}